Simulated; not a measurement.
{"formula": "MnTaTe4", "space_group": "P-3m1", "property": "electric field gradients and quadrupole couplings", "method": {"name": "r²SCAN+rVV10", "program": "dft", "known_error": "In our tests on 74 crystals, none a known magnet or with a U, 83 quadrupole couplings lay typically 10% from the measured ones, but small ones can be far off, and in four salts with nearly degenerate d orbitals Fe's Mössbauer splittings were mostly 1.6 to 3 times too large."}, "notes": ["The gradients are for atoms at rest. Vzz is the tensor's principal value of largest size. A coupling is the size of eQVzz/h, for the isotope's tabulated quadrupole moment Q (Stone, IAEA, INDC(NDS)-0833, 2021). A site's number counts its element's sites in the structure's order.", "Spin–orbit coupling is left out, which can move the gradients at and beside Ta and Te. In our tests it moved some heavy elements' by next to nothing, and Bi's in Bi₂Se₃ by over half.", "The gradients are those of the magnetic state, whose order, uneven filling of the orbitals or slight distortion can give a site a gradient or an asymmetry that the structure's symmetry forbids. Where it makes a site's atoms differ, the largest is given. An NQR line leaves out the hyperfine field of that order, which would split it.", "The remaining notes are on the crystal's structure and ground state.", "r²SCAN+rVV10 can give a metal moments that are too large, or that the real one lacks, and can choose the wrong order."], "caution": "Some of these results are doubtful; see the notes after them.", "structure": {"cell": {"a": 3.751, "c": 13.455}, "sites": [["Mn", "1a", 0, 0, 0], ["Ta", "1b", 0, 0, 0.5], ["Te", "2d", "1/3", "2/3", 0.1187], ["Te", "2d", "1/3", "2/3", 0.6319]], "relaxed_in": "r²SCAN+rVV10", "starting_structure": "a calculated one, made by putting other elements into a structure from the Materials Project or the Crystallography Open Database and relaxing it with the learned potential PET-OMat"}, "values": {"sites": {"Mn": {"Vzz_1e21_V_per_m2": -0.96, "asymmetry": 0.0, "Vzz_axis": "along c", "isotope": "55Mn", "quadrupole_coupling_size_MHz": 7.65, "highest_NQR_line_MHz": 2.29}, "Ta": {"Vzz_1e21_V_per_m2": -19.5, "asymmetry": 0.0, "isotope": "181Ta", "quadrupole_coupling_size_MHz": 1494, "highest_NQR_line_MHz": 320}, "Te1": {"Vzz_1e21_V_per_m2": -7.25, "asymmetry": 0.0}, "Te2": {"Vzz_1e21_V_per_m2": -9.82, "asymmetry": 0.0}}}, "ground_state": {"method": "r²SCAN+rVV10", "program": "dft", "energy_above_hull_meV_per_atom": 36, "magnetic_order": "ferromagnetic", "kind_of_order_is_decided_in_this_method": false}, "notes_on_the_results": {"notes": ["By Löwdin's projections, Mn's d orbitals hold 5.54 electrons, and dxy + dx²−y² − (dxz + dyz)/2 − dz² is −0.01, with z along the axis of Vzz. These counts move charge from anions to cations, so they compare only between sites with like neighbours, and to about 0.03 electron. A positive imbalance makes Vzz more positive, but uneven p orbitals, which aren't counted, often outweigh it.", "At Ta, Te1 and Te2, a coarser mesh of k-points may change the gradient by up to a quarter, or by 0.04 × 10²¹ V/m² where it is small.", "The remaining notes are on the crystal's structure and ground state.", "The magnetic order is undecided, since the lowest states are too close to rank with confidence."]}, "run_times": {"this_property": ["r²SCAN+rVV10 single point with electric field gradients, 2 runs (6 atoms, spin-polarised): 28 s (1,445 k-points) and 38 s (2,904 k-points) on 16 vCPUs (AMD EPYC).", "r²SCAN+rVV10 single point (6 atoms, 676 k-points, spin-polarised): 18 s on 16 vCPUs (AMD EPYC).", "Together these used 22 vCPU-minutes."]}}